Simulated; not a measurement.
{"formula": "Li2Si3O7", "space_group": "Pbcm", "property": "band gap", "method": {"name": "HSE06, without phonons or spin–orbit coupling, but for the values that name the coupling", "program": "dft"}, "notes": ["HSE06's band edges were sought on its k-mesh, at points where the ground state's bands lie at or near their edges, and where its own levels pointed to a narrower gap. So a place that symmetry doesn't fix is usually taken from those bands, and is only rough.", "Coordinates of k are in the reciprocal axes of the conventional cell."], "structure": {"cell": {"a": 5.977, "b": 4.87, "c": 19.673}, "sites": [["Li", "8e", 0.1446, 0.0595, 0.0438], ["Si", "4d", 0.1514, 0.5824, 0.25], ["Si", "8e", 0.3536, 0.5546, 0.1039], ["O", "4d", 0.0758, 0.9011, 0.25], ["O", "8e", 0.1602, 0.0458, 0.5552], ["O", "8e", 0.2995, 0.5154, 0.1839], ["O", "8e", 0.4121, 0.6186, 0.5899]], "relaxed_in": "r²SCAN", "starting_structure": "a measured one from the Crystallography Open Database"}, "values": {"band_gap_eV": 7.19, "gap_type": "indirect", "valence_top_at": "near k = (0.5, 0.33, 0)", "conduction_bottom_at": "Γ", "least_direct_gap_eV": 7.25, "least_direct_gap_at": "Γ", "band_gap_with_spin_orbit_eV": 7.19}, "ground_state": {"method": "r²SCAN", "program": "dft", "energy_above_hull_meV_per_atom": 1, "band_gap_eV": 6.01, "magnetic_order": "none"}, "notes_on_the_results": {"notes": ["Spin–orbit coupling doesn't change the gap in r²SCAN on this structure, and so is taken not to change HSE06's."], "on_the_method": {"known_error": "In our tests on 19 crystals other than halides to which it gave over 6 eV, HSE06 missed the measured gap, mostly an edge of absorption, by 0.65 eV on average, and was usually too narrow."}}, "run_times": {"this_property": ["HSE06 single point with band energies (48 atoms, 12 k-points, bands at 8 k-points): 63 s on 16 vCPUs (AMD EPYC).", "r²SCAN+SOC single point with band energies (48 atoms, 16 k-points, with a search for the band edges over many further k-points): 43 s on 16 vCPUs (AMD EPYC).", "Together these used 28 vCPU-minutes.", "Of these, the runs added for a study of the band edges with spin–orbit coupling (methods run: r²SCAN+SOC) used 11 vCPU-minutes.", "A calculation may also rest on runs that weren't added for it."]}}